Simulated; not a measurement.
{"formula": "Na2CaHfH8", "space_group": "I-4", "property": "refractive index and optical absorption", "method": {"name": "r²SCAN by independent particles, moved to HSE06's gap, without excitons, local fields, phonons or spin–orbit coupling", "program": "dft", "known_error": "In our tests on 54 crystals with direct gaps over 1.2 eV, it missed the refractive index measured below the gap by 3% on average, while Abbe numbers were about a quarter too high, and absorption near the edge was often only half the measured."}, "notes": ["The onsets share the error of HSE06's gap. In our tests on 150 semiconductors to which it gave 1 to 4 eV, HSE06 missed the measured gap by 0.3 eV on average, and was up to about 1 eV too narrow in ionic ones.", "Coordinates of k are in the reciprocal axes of the conventional cell.", "The remaining notes are on the crystal's structure and ground state.", "The gap in r²SCAN is typically 20 to 30% too narrow, by our tests."], "values": {"refractive_index_at_long_wavelengths": 1.84, "electronic_permittivity": 3.4, "refractive_index_at_589_nm": 1.9, "birefringence_at_long_wavelengths": 0.013, "birefringence_at_589_nm": 0.004, "abbe_number": 20, "onset_of_direct_absorption_at_1_per_μm_eV": 4.11, "onset_above_band_gap_eV": 0.61, "onset_of_direct_absorption_at_10_per_μm_eV": 4.29, "direct_absorption_at_589_nm_per_μm": 0, "efficiency_of_an_ideal_solar_cell_0.5_μm_thick_by_direct_absorption_percent": 0.0}, "structure": {"cell": {"a": 5.398, "c": 9.723}, "sites": [["Na", "2a", 0, 0, 0], ["Na", "2c", 0, 0.5, 0.25], ["Ca", "2b", 0, 0, 0.5], ["Hf", "2d", 0, 0.5, 0.75], ["H", "8g", 0.1415, 0.3398, 0.9127], ["H", "8g", 0.1906, 0.2145, 0.6807]], "relaxed_in": "r²SCAN", "starting_structure": "a calculated one, made by putting other elements into a structure from the Materials Project or the Crystallography Open Database and relaxing it with the learned potential PET-OMat"}, "ground_state": {"method": "r²SCAN", "program": "dft", "energy_above_hull_meV_per_atom": 69, "magnetic_order": "none"}, "notes_on_the_results": {"notes": ["Every transition is moved up by 0.73 eV, which makes the least direct gap 4.11 eV, as in HSE06. The band gap in HSE06 is 3.51 eV, and without phonons nothing is absorbed between the two.", "The transition across r²SCAN's least direct gap, at the zone-boundary point k = (0, 0, 1), is weak: its Kane energy 2|p|²/m is 0.35 eV, as a mean over polarisations (0.53 across c and 0.00 along c). That is summed over the 2 transitions within about 0.03 eV of the lowest. The first transition at that point whose mean Kane energy is 1 eV or more lies 0.66 eV higher.", "Some polarisation reaches 1 per μm at 4.11 eV, and at 4.21 eV all of them do, a spread of 0.10 eV. By axis, it is first reached at 4.11 eV across c and 4.21 eV along c.", "Up to 11 eV, the mean ε₂, smoothed by 0.1 eV, has peaks of 2.0 at 4.6 eV, 5.1 at 6.7 eV, 3.7 at 9.0 eV and 4.0 at 10.0 eV."]}, "run_times": {"this_property": ["HSE06 single point with band energies (12 atoms, 75 k-points, bands at 5 k-points): 23 s on 16 vCPUs (Intel Xeon).", "r²SCAN single point with independent-particle optics (12 atoms, 128 k-points, 74 bands, k·p interpolation between the k-points): 26 s on 4 vCPUs (AMD EPYC).", "r²SCAN single point with independent-particle optics (12 atoms, 128 k-points, 1 k-point for the optics, 29 empty bands): 11 s on 4 vCPUs (AMD EPYC).", "Together these used 8.6 vCPU-minutes."]}}